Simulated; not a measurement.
{"material": "amorphous Si₃₀Al₂₉Ge₂₃B₁₈ oxide", "family": "silicate glasses and oxynitrides", "design": {"base": "Si", "second": "B", "second_percent": 18, "third": "Ge", "third_percent": 23, "fourth": "Al", "fourth_percent": 29, "nitrogen": 0}, "nominal_atomic_percent": {"Al": 10.49, "B": 6.51, "Ge": 8.32, "O": 63.83, "Si": 10.85}, "method": "The learned potential PET-MAD-S 1.6 cooled 6 melts of about 101 atoms (starting temperature 4000 to 4500 K) at 110 to 120 K/ps, with its pressure corrected to DFT's, to 45% of their starting temperature, and then to 300 K in a few ps. r²SCAN+rVV10 then relaxed each glass's atoms and volume at 0 K. Springs kept the hot anions from pairing. So fast a quench leaves more disorder than a real glass has, and the composition may really crystallise or unmix. VASP then calculated the cells in r²SCAN+rVV10 at one k-point, without spin. A cell counts as relaxed if no force is over 0.15 eV/Å. A learned potential proposes how the ions follow a strain or a field, and directions in which it slides are pinned. That can leave one cell's modulus a fifth too high. The moduli are Voigt's averages, an upper bound. Neighbours are counted within 1.32 times the cation's usual distance to its three nearest anions, and their means are over the cations. The mean bond length averages each kind of bond's median. The formation energy is from the elements' crystals and molecules, whose runs had their own cutoff and k-meshes, with no correction. The electrons' responses are plain r²SCAN's. The spectrum is of independent electrons on a finer mesh, with the empty bands raised by HSE06's shift. Tauc's line is fitted where α is 30,000 to 100,000 per cm, and no gap is given where it ends well below the cells' lowest transitions. The index is at 633 nm, from ε∞ in a finite field, with that spectrum's dispersion.", "check_against_measurements": {"summary": "Against measurements on dense films and bulk glasses of oxides and oxynitrides, this method's mean error, and its root-mean-square error in a change, were: density 1% low and 5% (45 cases); Young's modulus 18% low and 21% (29 cases); index 1% high and 3% (34 cases); dielectric constant κ 3% low and 37% (76 cases); Tauc gap 13% low and 23% (31 cases, and 1 with no value). Over amorphous materials of all sorts, they were 1% high and 2% for 50 bond lengths, and 1% high and 13% for 53 coordination numbers. No formation energy or thermal conductivity was compared.", "properties": {"density": {"bar": "met", "least_change_taken_as_resolved": "12%"}, "Young's modulus": {"bar": "missed, with an error in a change of 21% (23% among films), against a bar of 11% and 64% for predicting no change", "least_change_taken_as_resolved": "26%"}, "refractive index": {"bar": "missed, with an error in a change of 4.1% among films, against a bar of 3.5% and 19% for predicting no change", "least_change_taken_as_resolved": "7%"}, "dielectric constant κ": {"bar": "missed, with an error in a change of 37% (45% among films), against a bar of 15% and 90% for predicting no change", "least_change_taken_as_resolved": "45%"}, "Tauc gap": {"bar": "missed, with an error in a change of 23%, against a bar of 9% and 39% for predicting no change", "least_change_taken_as_resolved": "26%"}, "mean bond length": {"bar": "missed, with an error in a change of 2.7% among films, against a bar of 2% and 22% for predicting no change", "least_change_taken_as_resolved": "4%"}, "mean coordination number": {"bar": "missed, with an error in a change of 13% (15% among films), against a bar of 10% and 69% for predicting no change", "least_change_taken_as_resolved": "17%"}}}, "density_g_per_cm3": {"mean": 2.749, "standard_error": 0.061, "cells": 6}, "youngs_modulus_gpa": {"mean": 67.32, "standard_error": 4.705, "cells": 6}, "refractive_index": {"mean": 1.549, "standard_error": 0.017, "cells": 4}, "static_dielectric_constant": {"mean": 5.05, "standard_error": 0.185, "cells": 4}, "tauc_gap_ev": {"mean": 5.877, "standard_error": 0.205, "cells": 4}, "mean_coordination": {"mean": 3.936, "standard_error": 0.032, "cells": 6}, "mean_bond_length_angstrom": {"mean": 1.664, "standard_error": 0.003, "cells": 6}, "formation_energy_ev_per_atom": {"mean": -2.616, "standard_error": 0.013, "cells": 6}, "reuss_lower_bound_on_youngs_modulus_gpa": 61.466, "neighbours": {"Al": {"O": {"number": 4.25, "median_distance_angstrom": 1.777}}, "B": {"O": {"number": 3.125, "median_distance_angstrom": 1.373}}, "Ge": {"O": {"number": 4.1, "median_distance_angstrom": 1.748}}, "O": {"Al": {"number": 0.701, "median_distance_angstrom": 1.777}, "B": {"number": 0.322, "median_distance_angstrom": 1.373}, "Ge": {"number": 0.528, "median_distance_angstrom": 1.748}, "Si": {"number": 0.68, "median_distance_angstrom": 1.62}}, "Si": {"O": {"number": 4.0, "median_distance_angstrom": 1.62}}}, "spectrum": {"note": "Near and below the gap it includes the defect states that so fast a quench leaves.", "photon_energy_ev": [4.9, 5.4, 5.9, 6.4, 6.9, 7.4, 7.9, 8.4, 8.9], "epsilon_2": [0.001, 0.002, 0.032, 0.1, 0.238, 0.483, 0.643, 0.773, 0.808]}, "notes_on_the_results": {"remarks": ["HSE06's highest filled and lowest empty levels at Γ, which may be a defect's, lie 5.54, 5.56, 4.84, 5.43 eV apart in the cells. It puts the six levels on each side of the gap 1.31 eV further apart, on average, than r²SCAN does.", "Tauc's line is fitted to the cells' mean r²SCAN spectrum of independent electrons, raised by that much, where α is 30,000 to 100,000 cm⁻¹. α first reaches 10,000 cm⁻¹ at 6.15 eV and 100,000 cm⁻¹ at 7.40 eV.", "The cells' own indices are 1.585, 1.510, 1.534, 1.566, and those cells' mean density is 2.745 g/cm³."]}, "run_times": ["melt and quench on the learned potential PET-MAD-S 1.6 (with VASP's single points, to correct its pressure), 6 runs (100 to 102 atoms): 7,528 to 10,265 s each on 4 vCPUs (AMD EPYC).", "r²SCAN+rVV10 relaxation in VASP, 6 runs (100 to 102 atoms): 485 to 1,147 s each on 16 vCPUs (AMD EPYC, Intel Xeon).", "r²SCAN response to a field in VASP, 4 runs (100 to 102 atoms): 1,508 to 2,153 s each on 16 vCPUs (AMD EPYC, Intel Xeon).", "r²SCAN+rVV10 force constants in VASP, 4 runs (100 to 102 atoms): 753 to 1,840 s each on 16 vCPUs (AMD EPYC, Intel Xeon).", "r²SCAN+rVV10 elastic constants in VASP, 6 runs (100 to 102 atoms): 1,779 to 2,503 s each on 16 vCPUs (AMD EPYC, Intel Xeon).", "HSE06 levels in VASP, 4 runs (100 to 102 atoms): 199 to 241 s each on 16 vCPUs (AMD EPYC, Intel Xeon).", "r²SCAN optical spectrum in VASP, 4 runs (100 to 102 atoms): 626 to 912 s each on 16 vCPUs (AMD EPYC, Intel Xeon).", "r²SCAN response to a field in VASP (again, by damped steps, as the Born charges had missed their sum rule), 2 runs (100 atoms): 1,740 to 2,904 s each on 16 vCPUs (AMD EPYC, Intel Xeon)."]}